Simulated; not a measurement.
{"formula": "Cu4CdZnSn2S8", "space_group": "P-42m", "property": "band gap under pressure", "method": {"name": "r²SCAN, from cells of slightly less and more volume with the shape and atoms relaxed, at 0 K", "program": "dft", "known_error": "In our tests of r²SCAN on nine mostly stiff crystals without moments, the gap's dE/d ln V was on average 1.0 eV from the measured one and its dE/dP 7 meV per GPa, though a soft crystal's error per GPa can be many times that."}, "notes": ["The remaining notes are on the crystal's structure and ground state.", "The ground state's two gaps alone don't show whether spin–orbit coupling has inverted the bands.", "r²SCAN puts Cu's and Ag's filled d levels too high, so such a compound's gap is typically 0.6 to 1.1 eV too narrow, and can close."], "caution": "Some of these results are doubtful; see the notes after them.", "structure": {"cell": {"a": 5.488, "c": 10.895}, "sites": [["Cu", "4m", 0, 0.5, 0.2559], ["Cd", "1a", 0, 0, 0], ["Zn", "1b", 0.5, 0.5, 0.5], ["Sn", "1c", 0, 0, 0.5], ["Sn", "1d", 0.5, 0.5, 0], ["S", "4n", 0.2569, 0.2569, 0.142], ["S", "4n", 0.2558, 0.2558, 0.6303]], "relaxed_in": "r²SCAN", "starting_structure": "a calculated one from the Materials Project"}, "values": {"gap_slope_with_pressure_meV_per_GPa": 39.8, "gap_slope_with_log_volume_eV": -2.96, "least_direct_gap_slope_with_log_volume_eV": null, "hydrostatic_bulk_modulus_GPa": 74.4}, "ground_state": {"method": "r²SCAN", "program": "dft", "energy_above_hull_meV_per_atom": 10, "band_gap_eV": 0.31, "band_gap_with_spin_orbit_eV": 0.29, "magnetic_order": "none"}, "notes_on_the_results": {"notes": ["With 1% less and more volume (steps of 0.01 in ln V), and the shape and atoms relaxed, the pressure changes by +0.76 and −0.73 GPa, which is a bulk modulus of 74.4 GPa. Each 1% of volume changes a by 0.33% and c by 0.34%.", "The r²SCAN gap changes by +30 meV when squeezed and by −29 meV when stretched, so dE/d ln V is −2.96 eV and dE/dP is 39.8 meV per GPa.", "The least direct gap is given no slope, since the cell folds the bands of a smaller one.", "Spin–orbit coupling may invert the bands, and these values, which leave it out, could then be far off."]}, "run_times": {"this_property": ["r²SCAN relaxation in a fixed cell, 5 runs (16 atoms, 128 k-points): from 9 s (1 step) to 68 s (4 steps) on 16 vCPUs (AMD EPYC), summing to 2.8 min.", "r²SCAN single point with band energies, 3 runs (16 atoms, 64 k-points, bands at 15 k-points): 42 to 48 s each on 4 vCPUs (AMD EPYC), summing to 2.3 min.", "Together these used 54 vCPU-minutes."]}}